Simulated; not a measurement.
{"formula": "CsTcO4", "space_group": "I4_1/a", "property": "orbital make-up of the electronic states", "method": {"name": "r²SCAN, with Löwdin's projections of the states", "program": "our DFT code", "known_error": "In our tests on 61 crystals, our DFT code and VASP agreed within 0.05 eV on a centre and 1 point on a share nine times in ten, but another choice of orbitals often changes a share by 10 to 60% of itself, and typically moves a centre by 0.1 eV, or by 0.3 for an early metal's d and 0.7 for a metal's p."}, "notes": ["Our DFT code projects the states on free atoms' orbitals, made orthogonal by Löwdin's method, and our own script averages over energy, so counts and shares are approximate.", "A shell's centre is the mean energy of the middle 80% of its filled states, over all its element's atoms, and its marks are the means around their 10% and 90% points. Its count includes its share of the bonds, so a formally empty shell has one too.", "What a shell has below the lowest energy that is counted, as in the 2s bands of N, O and F, is left out, so its count can be short.", "Energies are from the valence-band top, and states are counted down to −12 eV, or −17 for Cs 5p. A shell may have gaps between its marks, so its centre is a mean and needn't be a level. Weight in a distant band can pull a mark far out, and the centre too.", "The shares of the highest filled and the lowest empty state are means over any states that are degenerate with them. Those within 0.3 eV can differ, since a flatter band nearby can outweigh that state.", "The rest of the states lies in shells that aren't named, such as most elements' outer s, or in no orbital, as between the atoms. Most metals' empty p shells aren't projected on, so their neighbours' counts and shares take in part of that weight.", "The empty d shell of Cs isn't projected on, so the other atoms' shares take in part of that weight.", "These states are calculated without spin–orbit coupling, which would split Cs 5p.", "The remaining notes are on the crystal's structure and ground state.", "The gap in r²SCAN is typically 20 to 30% too narrow, by our tests."], "caution": "The crystal's structure or ground state is in some doubt; see the notes after the results.", "structure": {"origin_choice": 2, "cell": {"a": 5.989, "c": 14.245}, "sites": [["Cs", "4a", 0, 0.25, 0.125], ["Tc", "4b", 0, 0.25, 0.625], ["O", "16f", 0.0787, 0.029, 0.694]], "relaxed_in": "r²SCAN", "starting_structure": "a calculated one from the Open Quantum Materials Database"}, "values": {"filled_shells": {"Cs 5p": {"electrons_per_atom": 6.0, "centre_eV": -4.94, "lower_mark_eV": -5.3, "upper_mark_eV": -3.6}, "Tc 4d": {"electrons_per_atom": 4.2, "centre_eV": -3.75, "lower_mark_eV": -4.3, "upper_mark_eV": -3.5}, "O 2p": {"electrons_per_atom": 4.7, "centre_eV": -1.43, "lower_mark_eV": -4.0, "upper_mark_eV": -0.1}}, "shares_within_0.3_eV_of_the_valence_band_top_percent": {"O 2p": 98, "the rest": 2}, "shares_within_0.3_eV_of_the_conduction_band_bottom_percent": {"O 2p": 48, "Tc 4d": 48, "the rest": 4}, "shares_of_the_highest_filled_state_percent": {"O 2p": 98, "the rest": 2}, "shares_of_the_lowest_empty_state_percent": {"Tc 4d": 47, "O 2p": 43, "the rest": 10}}, "ground_state": {"method": "r²SCAN", "program": "our DFT code", "energy_above_hull_meV_per_atom": 5, "magnetic_order": "none"}, "notes_on_the_results": {"notes": ["The highest energy at which Cs 5p holds most of the states is −4.81 eV, and the next band begins 0.65 eV above that.", "The remaining notes are on the crystal's structure and ground state.", "The crystal lies 5 meV per atom above another structure of this formula, one from the Materials Project in space group Pnma."]}, "run_times": {"this_property": ["Our DFT code, r²SCAN single point with density of states (12 atoms, 5×5×5 k-mesh, 10×10×10 k-mesh for the density of states): 17 s on 16 vCPUs (AMD EPYC)."]}}